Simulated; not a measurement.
{"formula": "Rb2PdPt2S4", "space_group": "Fmmm", "property": "effective masses", "method": {"name": "r²SCAN+rVV10 without spin–orbit coupling or phonons, as the bare bands' conductivity masses, averaged over each edge's carriers at 300 K", "program": "The DFT code and BoltzTraP2 26.3.1"}, "notes": ["A carrier's mass is the harmonic mean over directions.", "The distance to the next band is the least at one k-point, among the states within 0.1 eV of the edge.", "Spin–orbit coupling on its heavy atoms can change the masses markedly.", "Coordinates of k are in the reciprocal axes of the conventional cell."], "caution": "Some of these results are doubtful; see the notes after them.", "values": {"electron_mass_mₑ": 1.2, "electron_masses_by_direction_mₑ": {"along c": 0.62, "along b": 2.0, "along a": 2.5}, "electron_density_of_states_mass_mₑ": 1.7, "effective_density_of_conduction_states_at_300_K_per_cm3": 5.5e+19, "conduction_bottom_at": "zone-boundary point k = (0, 1, 1)", "distance_to_the_next_conduction_band_eV": 0.81, "hole_mass_mₑ": 1.3, "hole_masses_by_direction_mₑ": {"along c": 0.85, "along a": 1.5, "along b": 2.3}, "hole_density_of_states_mass_mₑ": 1.3, "effective_density_of_valence_states_at_300_K_per_cm3": 3.6e+19, "valence_top_at": "zone-boundary point k = (0, 1, 1)", "distance_to_the_next_valence_band_eV": 0.7}, "structure": {"cell": {"a": 6.429, "b": 10.533, "c": 12.975}, "sites": [["Rb", "8i", 0, 0, 0.3444], ["Pd", "4a", 0, 0, 0], ["Pt", "8e", 0.25, 0.25, 0], ["S", "16m", 0, 0.1723, 0.1163]], "relaxed_in": "r²SCAN+rVV10", "starting_structure": "a calculated one from the Open Quantum Materials Database"}, "ground_state": {"method": "r²SCAN+rVV10", "program": "dft", "energy_above_hull_meV_per_atom": 5, "magnetic_order": "none"}, "notes_on_the_results": {"notes": ["The gap of these bands, 1.00 eV, is well under HSE06's with spin–orbit coupling, 1.77, so their edges may be other states than the real ones, or have other shapes.", "The remaining notes are on the crystal's structure and ground state.", "At its size, the gap in r²SCAN+rVV10 is typically 20 to 40% too narrow, by our tests, and can be under half the real one."], "on_the_method": {"known_error": "These bands' gap is far from HSE06's, which our tests don't cover, and a light band's mass can then be off by a factor of two or more."}}, "run_times": {"this_property": ["r²SCAN+rVV10 single point with band energies, 3 runs (9 atoms, 5×5×5 k-mesh): from 13 s (bands at 1 k-point) to 18 s (bands at 9 k-points) on 4 vCPUs (Intel Xeon), summing to 49 s.", "r²SCAN+rVV10 single point with band energies, 4 runs (9 atoms, 5×5×5 k-mesh): from 8 s (bands at 239 k-points) to 15 s (bands at 320 k-points) on 16 vCPUs (Intel Xeon), summing to 47 s.", "BoltzTraP2, band interpolation and Boltzmann transport (9 atoms, 2 bands, 476 irreducible k-points): 10 s on 4 vCPUs (AMD EPYC).", "Together these used 16 vCPU-minutes."]}}